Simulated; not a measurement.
{"formula": "Sr2ZnBiN", "space_group": "P2_1/m", "property": "dielectric response", "method": {"name": "r²SCAN perturbation theory for the field, and r²SCAN+rVV10 finite displacements for the vibrations, at 0 K", "program": "dft", "known_error": "In our tests against measurements, in r²SCAN, electronic permittivities of main-group and closed-shell compounds were typically 4% too high (65 crystals), and static ones under 20 were 4% off (85, mostly measured at room temperature)."}, "notes": ["In our tests on crystals that have gaps under 1.5 eV and no Pb or Bi, the electronic permittivity was up to 40% off.", "The indices and the reflectance, at normal incidence, hold well below the gap and above the vibrations, and the polarisability is by Clausius and Mossotti's relation. A single permittivity is a mean over directions, and the single index and the reflectance follow from the mean electronic permittivity. The principal indices are listed lowest first, and the birefringence is their spread.", "Tensors have x along a and y in the plane of a and b, and a Born tensor is that of the atom at its site's listed position, with a row for each direction of the field. An element's sites are numbered in the structure's order.", "The listed frequencies are harmonic, at Γ and transverse, with each degenerate set given once. Stability away from Γ wasn't calculated.", "The remaining notes are on the crystal's structure and ground state.", "Without spin–orbit coupling, the gap in r²SCAN+rVV10 of a compound of Pb, Bi or Po can be far wider than the real one, as it is in PbTe and Bi₂Te₃.", "With spin–orbit coupling a gap in r²SCAN+rVV10 is usually too narrow, so it needn't be nearer the real one than the gap without."], "caution": "Some of these results are doubtful; see the notes after them.", "values": {"static_permittivity": 18.8, "electronic_permittivity": 9.49, "ionic_permittivity": 9.26, "refractive_index": 3.08, "principal_refractive_indices": [2.689, 2.909, 3.576], "birefringence": 0.887, "reflectance_below_the_gap": 0.26, "electronic_polarisability_Å3_per_formula_unit": 22.4, "static_permittivity_tensor": [[14.5, 0, 0.3], [0, 26.7, 0], [0.3, 0, 15.0]], "electronic_permittivity_tensor": [[8.3, 0, 0.42], [0, 12.8, 0], [0.42, 0, 7.39]], "born_charges_e": [{"site": "Sr1", "mean": 2.39, "tensor": [[2.54, 0, -0.09], [0, 2.27, 0], [-0.11, 0, 2.35]]}, {"site": "Sr2", "mean": 2.49, "tensor": [[2.65, 0, 0.3], [0, 2.22, 0], [0.23, 0, 2.6]]}, {"site": "Zn", "mean": 1.45, "tensor": [[1.54, 0, 0.55], [0, 2.54, 0], [0.51, 0, 0.27]]}, {"site": "Bi", "mean": -2.63, "tensor": [[-2.35, 0, -0.09], [0, -3.45, 0], [-0.03, 0, -2.08]]}, {"site": "N", "mean": -3.7, "tensor": [[-4.39, 0, -0.67], [0, -3.59, 0], [-0.6, 0, -3.13]]}], "infrared_active_frequencies_cm-1": [80, 89, 95, 97, 107, 127, 159, 175, 216, 218, 269, 596], "permittivity_that_each_adds": [0.37, 0.03, 1.49, 0.75, 1.25, 0.35, 0.05, 0.38, 2.75, 0.12, 1.13, 0.58], "other_optical_frequencies_cm-1": [50, 56, 63, 83, 84, 109, 113, 125, 136, 163, 178, 203, 231, 274, 617], "highest_polar_longitudinal_frequency_cm-1": 656}, "structure": {"cell": {"a": 7.15, "b": 4.231, "c": 8.881, "beta": 108.7}, "sites": [["Sr", "2e", 0.1925, 0.25, 0.3654], ["Sr", "2e", 0.1936, 0.25, 0.969], ["Zn", "2e", 0.555, 0.25, 0.7622], ["Bi", "2e", 0.686, 0.25, 0.303], ["N", "2e", 0.834, 0.25, 0.8332]], "relaxed_in": "r²SCAN+rVV10", "starting_structure": "a guess, made by putting other elements into another crystal's structure, and relaxing or resizing it with learned potentials"}, "ground_state": {"method": "r²SCAN+rVV10", "program": "dft", "energy_above_hull_meV_per_atom": 0, "magnetic_order": "none"}, "notes_on_the_results": {"notes": ["The least direct gap is only 0.58 eV in r²SCAN+rVV10, whose gaps are usually too narrow, and spin–orbit coupling is left out, so the electronic permittivity and the figures that follow from it may be far off.", "Of the 9.26 that the ions add to the mean permittivity, 2.75 comes from the vibration at 216 cm⁻¹ (kinetic energy 97% N), 1.49 from that at 95 cm⁻¹ (60% Sr and 38% Bi) and 1.25 from that at 107 cm⁻¹ (50% Sr and 49% Bi). The lowest vibration that adds 0.1 or more is at 80 cm⁻¹ (44% Bi, 31% Zn and 23% Sr), and adds 0.37. The polar vibrations' mean frequency, weighted by what each adds and taken over inverse squares, is 132 cm⁻¹.", "The lowest optical vibration's kinetic energy is 40% Bi, 32% Sr and 26% Zn, and the highest one's 91% N.", "The structure's symmetry forbids piezoelectricity."]}, "run_times": {"this_property": ["r²SCAN+rVV10 finite-difference Γ-point phonons with their ground state (10 atoms, 144 k-points): 1.7 min on 16 vCPUs (AMD EPYC).", "r²SCAN DFPT permittivity and Born charges with their ground state (10 atoms, 144 k-points, 686-point k-mesh for the density and further k-points of its own for the field's response): 3.5 min on 16 vCPUs (AMD EPYC).", "Together these used 84 vCPU-minutes."]}}